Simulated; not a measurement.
{"formula": "CaGa4O7", "space_group": "C2/c", "property": "surface energy and band edges", "of": {"face": "(1 1 1)", "termination": "Ca, with Ga at 0.28 Å beneath it as cut"}, "method": {"name": "r²SCAN on a slab, with HSE06 for the band edges that are marked so", "program": "dft", "known_error": "In our tests on ten faces, ionisation energies were on average 0.4 eV off in HSE06 and 0.8 in r²SCAN, and up to 1.1 and 1.7 too low (MgO), and seven faces' affinities 0.3 and 0.4 eV off on average, and up to 0.9 and 1.2; the surface energy is untested."}, "notes": ["The band edges are the crystal's own, and leave out the face's states in the gap.", "The cut breaks 7.6 Ga–O (1.83 to 1.88 Å) and 5.0 Ca–O (2.33 to 2.35 Å) bonds per nm², for the two new faces together.", "The slab is bare and stoichiometric. A learned potential (PET-OMat) chose its cut and starting positions, from which r²SCAN relaxed it, with its middle held. A reconstruction may have been missed.", "The remaining notes are on the crystal's structure and ground state.", "The gap in r²SCAN is typically 20 to 30% too narrow, by our tests."], "caution": "Some of these results are doubtful; see the notes after them.", "structure": {"cell": {"a": 13.113, "b": 9.119, "c": 5.617, "beta": 104.78}, "sites": [["Ca", "4e", 0, 0.2066, 0.25], ["Ga", "8f", 0.121, 0.4365, 0.7447], ["Ga", "8f", 0.16, 0.0852, 0.8134], ["O", "4e", 0, 0.464, 0.25], ["O", "8f", 0.1136, 0.25, 0.6355], ["O", "8f", 0.1141, 0.0659, 0.0935], ["O", "8f", 0.1929, 0.4384, 0.0801]], "relaxed_in": "r²SCAN", "starting_structure": "a measured one from the Crystallography Open Database", "slab": {"atoms": 120, "thickness_A": 20.5, "surface_cell": {"a": 7.99, "b": 10.68, "gamma": 111.7}}}, "values": {"surface_energy_J_per_m2": 1.17, "ionisation_energy_eV": 7.0, "electron_affinity_eV": 3.67, "ionisation_energy_hse06_eV": 7.82, "electron_affinity_hse06_eV": 3.35, "gap_at_face_eV": 2.62, "filled_surface_states_above_valence_top_eV": 0.71, "tensile_surface_stress_averaged_over_directions_N_per_m": 0.5, "outer_atoms_move_out_from_slab_middle_A": {"Ca": -0.01}}, "ground_state": {"method": "r²SCAN", "program": "dft", "energy_above_hull_meV_per_atom": 0, "magnetic_order": "none"}, "notes_on_the_results": {"notes": ["Relaxing forms new Ga–O bonds of 1.84 Å in place of severed ones.", "It moves Ga atoms by up to 1.6 Å, so the values are of a face that has rearranged, and may no longer end as it was cut.", "Another cut of this face gives 1.11 J/m²."]}, "run_times": {"this_property": ["The learned potential PET-OMat, first guess at the structure, which DFT may not use (24 atoms): 12 s on 4 vCPUs (Intel Xeon).", "The learned potential PET-OMat, screening and relaxations of candidate slabs, 3 runs (at most 128 atoms): from 90 s (1 face) to 8.4 min (15 faces) on 16 vCPUs, summing to 12 min.", "r²SCAN relaxation in a fixed cell, 9 runs (cell with vacuum): from 25 s (48 atoms, 6 k-points, 5 steps) to 70 s (120 atoms, 6 k-points, 7 steps) on 16 vCPUs, summing to 6.9 min.", "r²SCAN relaxation in a fixed cell (48 atoms, 6 k-points, cell with vacuum, 5 steps): 42 s on 4 vCPUs (Intel Xeon 6975P-C).", "r²SCAN single point (72 atoms, 6 k-points, cell with vacuum): 3 s on one H100 GPU.", "r²SCAN single point, 6 runs: from 10 s (24 atoms, 36 k-points) to 46 s (72 atoms, 6 k-points, cell with vacuum) on 4 vCPUs, summing to 2.6 min.", "r²SCAN single point, 11 runs (cell with vacuum): from 10 s (48 atoms, 6 k-points) to 48 s (120 atoms, 6 k-points) on 16 vCPUs (AMD EPYC), summing to 4.4 min.", "r²SCAN single point with band energies, 5 runs (cell with vacuum): from 53 s (72 atoms, 12 k-points, bands at 18 k-points) to 1.9 min (120 atoms, 6 k-points, bands at 17 k-points) on 16 vCPUs (AMD EPYC), summing to 6.4 min.", "r²SCAN single point with band energies, 2 runs (24 atoms, bands at 1 k-point): 11 s (24 k-points) and 11 s (36 k-points) on 4 vCPUs (AMD EPYC).", "HSE06 single point with band energies (24 atoms, 24 k-points, bands at 1 k-point): 26 s on 16 vCPUs (AMD EPYC 9R45).", "HSE06 single point, 2 runs (72 atoms, 4 k-points, cell with vacuum): 23 to 27 min each on 32 vCPUs (AMD EPYC).", "HSE06 single point, 3 runs (48 atoms, 6 k-points, cell with vacuum): 11 to 19 min each on 16 vCPUs (AMD EPYC), summing to 43 min.", "Together these used 46 vCPU-hours and 3 s of an H100.", "These runs were for 5 cuts of its faces together."]}}